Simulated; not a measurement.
{"series": "Crystals of M(C11H19Si)2 (C11H19Si is CC(C)(C)[Si](C)(C)[c-]1cccc1)", "what_changes": "the metal M, or the crystal's form", "about": "These values are gathered from the members' own records, and the series may have further members that aren't given here. A pair of members is compared in the methods that have both. The methods disagree on it if two put it in opposite orders, each by more than any stated margin, and it's otherwise too close to tell if one is within that margin. Signs are counted likewise. A percentage is null where the mean size is within the margin. Agreement between methods doesn't show that they're right.", "quantities": [{"quantity": "the static energy of sublimation, in kJ/mol", "methods_and_checks": ["Plane-wave PAW DFT in VASP 6.6.1, at 520 eV, without spin–orbit coupling. rev-vdW-DF2 relaxed the crystal, with its cell and in its starting symmetry unless a mode at Γ proved clearly unstable, and the free molecule. r²SCAN-D4, r²SCAN+rVV10 and, in all but the dearest crystals, PBE0-D4 are single points on those structures. The compound is taken to stay this crystal and to evaporate whole: melting, other crystal forms, the loss of a ligand and decomposition weren't calculated, so a value doesn't show that it can be sublimed. In a check against measurements, rev-vdW-DF2 met our marks for enthalpies and temperatures, but missed our mark for changes between like compounds. They're mostly halides, carbonyls, cyclopentadienyls and β-diketonates, with no amide or alkoxide. Some vibrations, single points and gases' shapes were redone after its first scores. On 69 measured crystals the enthalpy's mean error was 13% in rev-vdW-DF2, 13% in r²SCAN-D4, 19% in r²SCAN+rVV10 and 11% in PBE0-D4, with biases of +8%, +3%, +17% and +3%. Part of that is the measurements', as two of one compound differ by 13% on average, in the 39 that have several. In rev-vdW-DF2 the change between 92 like pairs was off by 14 kJ/mol (81% of its mean size), with the right sign in 40 of the 53 changes of 10 kJ/mol or more. On 29, the kelvins at which a measured pressure is reached were off by 8%, 12%, 8% and 12%, in that order of methods, and the pressures by a mean 1.0, 1.6, 1.0 and 1.7 powers of ten. For the 16 metal-organics, hypothetical packings included, log10 of the calculated pressure over the measured one averaged +1.2, +1.9, +0.1 and +2.4, and 9 M(acac)3's entropies of sublimation were 12 to 20% too high, which r²SCAN+rVV10's high enthalpies offset. Hypothetical packings were off by 24% in 25 enthalpies and 15% in 6 temperatures, in rev-vdW-DF2. The worst temperature, ZrBr4's, was off by -44%."], "members": [{"member": "Fe(C11H19Si)2 in Pbcn, COD 2237171", "rev-vdW-DF2": 140.4, "r²SCAN-D4": 122.1, "r²SCAN+rVV10": 143.2, "PBE0-D4": 115.4}, {"member": "Ru(C11H19Si)2 in Pbcn, hypothetical, packed as its analogue in COD 2237171", "rev-vdW-DF2": 136.9, "r²SCAN-D4": 118.1, "r²SCAN+rVV10": 138.6, "PBE0-D4": 113.6}], "agreement": {"margin": 2.0, "all methods": {"on_each_member's_sign": {"agree": 2, "disagree": 0}, "on_each_pair's_order": {"agree": 0, "disagree": 0, "too_close_to_tell": 1}}, "r²SCAN-D4 against rev-vdW-DF2": {"on_each_member's_sign": {"agree": 2, "disagree": 0}, "on_each_pair's_order": {"agree": 1, "disagree": 0}, "mean_difference": -18.6, "mean_absolute_difference_as_percent_of_the_mean_size": 13.4, "mean_absolute_difference_in_changes_between_members_as_percent_of_their_mean_size": 14.3}, "r²SCAN+rVV10 against rev-vdW-DF2": {"on_each_member's_sign": {"agree": 2, "disagree": 0}, "on_each_pair's_order": {"agree": 1, "disagree": 0}, "mean_difference": 2.25, "mean_absolute_difference_as_percent_of_the_mean_size": 1.6, "mean_absolute_difference_in_changes_between_members_as_percent_of_their_mean_size": 31.4}, "PBE0-D4 against rev-vdW-DF2": {"on_each_member's_sign": {"agree": 2, "disagree": 0}, "on_each_pair's_order": {"agree": 0, "disagree": 0, "too_close_to_tell": 1}, "mean_difference": -24.2, "mean_absolute_difference_as_percent_of_the_mean_size": 17.4, "mean_absolute_difference_in_changes_between_members_as_percent_of_their_mean_size": 48.6}}}]}